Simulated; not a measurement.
{"formula": "Zn3MnF8", "space_group": "Cm", "property": "phonon spectrum", "method": {"name": "harmonic phonons by finite displacements in r²SCAN+U", "program": "The DFT code for the forces and phonopy 4.13 for the interpolation, with our own scripts for the force constants and sums", "known_error": "In our tests of r²SCAN on magnetic insulators, mostly with a U, the highest optical frequency at Γ, without any longitudinal shift, was typically 1% from the measured one and at worst 35% (17 crystals), and the entropy, which lacks the spins' part, up to 22% too low (4)."}, "notes": ["The force constants are from frozen waves at 8 distinct wavevectors, on a superlattice that is at least 7 Å across.", "Its magnetic state has less symmetry than its space group, as has any distortion that comes with it, which can split modes, and where it makes two kinds of one named point, the softer is listed.", "The LO–TO splitting is from Born charges and ε∞ found by perturbation theory with PBEsol+U, on the crystal as relaxed in PBEsol+U, with a U of 3.9 eV on Mn, so the longitudinal modes and the highest frequency are less sure than the rest.", "The optical frequencies at Γ are without the shift of the longitudinal modes.", "On a superlattice under 10 Å across the displacements may be off by 5% or more, since it has few of the long waves on which they rest.", "The sums over the modes are given whether or not the crystal survives to each temperature, and leave out anharmonicity, thermal expansion and the spins' part.", "An instability between the calculated wavevectors could be missed, as could a weak one to a uniform strain.", "The Debye temperature is that of a Debye spectrum with the same mean frequency, and can lie far from the usual one, which rests on the sound waves.", "The dispersion's lines are in the reciprocal axes of the conventional cell, and run from Γ up to the wave that doubles the primitive cell. A point with * is interpolated, which is least sure for the lowest branches, and can make a real mode imaginary. At ζ = 0 the longitudinal modes have their shift for that direction. On a superlattice under 10 Å across, a low mode with * can be off by half or more, as one was in our test of HfVGe. The moments make some equivalent directions unlike. Each line is only one of those, and its indices don't say which.", "Wavevectors q are in the reciprocal axes of the conventional cell.", "The remaining notes are on the crystal's structure and ground state.", "In our tests on five chlorides and bromides, the gap in r²SCAN with a U was up to 1.5 eV too narrow. We have tested no fluoride, whose gap may be several eV too narrow.", "r²SCAN+U can choose the wrong magnetic order, or give one to a crystal that really has none."], "structure": {"cell": {"a": 12.852, "b": 3.978, "c": 6.709, "beta": 104.51}, "sites": [["Zn", "2a", 0, 0, 0], ["Zn", "2a", 0.1059, 0, 0.5871], ["Zn", "2a", 0.2987, 0, 0.985], ["Mn", "2a", 0.4053, 0, 0.569], ["F", "2a", 0.0502, 0, 0.2924], ["F", "2a", 0.1366, 0, 0.9122], ["F", "2a", 0.264, 0, 0.6688], ["F", "2a", 0.3263, 0, 0.2761], ["F", "2a", 0.464, 0, 0.9376], ["F", "2a", 0.5753, 0, 0.5931], ["F", "2a", 0.8373, 0, 0.9783], ["F", "2a", 0.9462, 0, 0.6495]], "relaxed_in": "r²SCAN+U (U = 1.7 eV on Mn)", "starting_structure": "a calculated one from the Alexandria database"}, "values": {"has_imaginary_modes": false, "highest_frequency_cm-1": 621, "optical_frequencies_at_gamma_cm-1": [71, 74, 83, 92, 102, 118, 119, 120, 131, 148, 162, 165, 176, 181, 202, 217, 231, 249, 256, 272, 297, 304, 312, 331, 334, 337, 387, 417, 440, 449, 469, 553, 568], "highest_longitudinal_frequency_at_gamma_cm-1": 620, "frequencies_at_zone_boundary_cm-1": {"q = (0, 0, 1/2)": [23, 26, 65, 72, 88, 99, 101, 102, 110, 125, 126, 136, 148, 164, 164, 175, 188, 202, 206, 215, 237, 265, 283, 292, 312, 323, 327, 337, 387, 398, 418, 429, 449, 482, 552, 621], "q = (1, 0, 0)": [32, 55, 57, 67, 88, 101, 101, 120, 125, 135, 137, 141, 145, 165, 168, 175, 176, 186, 190, 219, 235, 266, 274, 295, 309, 324, 336, 337, 387, 387, 417, 450, 472, 489, 557, 579], "q = (1, 0, 1/2)": [42, 60, 67, 80, 85, 100, 101, 111, 128, 136, 136, 140, 149, 162, 167, 167, 184, 189, 208, 226, 236, 245, 260, 273, 309, 327, 336, 354, 381, 387, 418, 438, 449, 504, 566, 591], "q = (1/2, 1/2, 1/2)": [59, 74, 79, 85, 91, 102, 114, 121, 128, 140, 167, 170, 182, 187, 190, 200, 211, 216, 223, 230, 236, 247, 257, 269, 278, 287, 297, 307, 377, 404, 426, 442, 455, 495, 564, 576], "q = (1/2, 1/2, 0)": [63, 66, 73, 76, 90, 92, 98, 123, 128, 141, 161, 166, 180, 190, 202, 206, 215, 221, 227, 232, 239, 251, 265, 271, 282, 289, 295, 308, 377, 394, 420, 457, 470, 483, 557, 568]}, "dispersion_cm-1": {"(ζ, 0, 0)": {"ζ = 0": [0, 0, 0, 71, 83, 92, 97, 102, 118, 120, 120, 131, 148, 165, 165, 176, 181, 203, 218, 234, 251, 259, 287, 300, 312, 313, 333, 337, 380, 387, 417, 449, 466, 489, 555, 577], "ζ = 1/2*": [21, 28, 67, 69, 77, 99, 102, 105, 118, 122, 132, 132, 144, 166, 167, 176, 180, 189, 217, 227, 239, 264, 275, 300, 310, 322, 333, 337, 384, 387, 417, 449, 469, 489, 556, 578], "ζ = 1": [32, 55, 57, 67, 88, 101, 101, 120, 125, 135, 137, 141, 145, 165, 168, 175, 176, 186, 190, 219, 235, 266, 274, 295, 309, 324, 336, 337, 387, 387, 417, 450, 472, 489, 557, 579]}, "(0, ζ, 0)": {"ζ = 0": [0, 0, 0, 71, 74, 83, 92, 112, 119, 119, 123, 134, 149, 162, 176, 181, 201, 202, 217, 231, 249, 256, 272, 297, 304, 312, 331, 334, 364, 416, 440, 446, 469, 487, 553, 568], "ζ = 1/2*": [60, 70, 73, 76, 90, 91, 99, 118, 131, 140, 159, 174, 177, 188, 204, 206, 214, 223, 225, 233, 241, 249, 260, 273, 277, 290, 300, 309, 377, 394, 420, 457, 470, 483, 557, 568], "ζ = 1": [32, 55, 57, 67, 88, 101, 101, 120, 125, 135, 137, 141, 145, 165, 168, 175, 176, 186, 190, 219, 235, 266, 274, 295, 309, 324, 336, 337, 387, 387, 417, 450, 472, 489, 557, 579]}, "(0, 0, ζ)": {"ζ = 0": [0, 0, 0, 71, 78, 83, 92, 102, 118, 119, 120, 131, 148, 164, 165, 178, 196, 206, 220, 231, 250, 260, 281, 298, 309, 323, 331, 337, 373, 387, 417, 441, 449, 469, 557, 620], "ζ = 1/4*": [16, 18, 66, 68, 81, 91, 96, 102, 110, 112, 123, 134, 148, 164, 165, 178, 192, 205, 218, 227, 236, 269, 279, 292, 310, 324, 327, 337, 387, 388, 418, 434, 449, 476, 554, 620], "ζ = 1/2": [23, 26, 65, 72, 88, 99, 101, 102, 110, 125, 126, 136, 148, 164, 164, 175, 188, 202, 206, 215, 237, 265, 283, 292, 312, 323, 327, 337, 387, 398, 418, 429, 449, 482, 552, 621]}}, "density_of_states": {"bin_width_cm-1": 40, "percent_of_modes": [1, 8, 14, 9, 13, 13, 9, 8, 3, 4, 4, 5, 3, 2, 3, 0]}, "mean_frequency_cm-1": 244, "mean_frequency_by_element_cm-1": {"Zn": 188, "Mn": 208, "F": 270}, "debye_temperature_of_the_mean_frequency_K": 468, "widest_gap_cm-1": 48, "branch_groups": [{"branches": 34, "range_cm-1": [0, 504], "kinetic_energy_percent": {"F": 65, "Zn": 26}}, {"branches": 2, "range_cm-1": [552, 621], "kinetic_energy_percent": {"F": 91}}], "zero_point_energy_meV_per_atom": 45.4, "vibrational_free_energy_meV_per_atom": {"50 K": 45, "100 K": 42, "200 K": 28, "298 K": 4, "600 K": -110, "1000 K": -318}, "vibrational_entropy_J_per_K_mol_atoms": {"50 K": 2.6, "100 K": 8.4, "200 K": 19.2, "298 K": 27.4, "600 K": 43.5, "1000 K": 56.0}, "isochoric_heat_capacity_J_per_K_mol_atoms": {"50 K": 5.2, "100 K": 11.9, "200 K": 19.0, "298 K": 21.7, "600 K": 24.0, "1000 K": 24.6}, "isochoric_specific_heat_at_298_K_J_per_g_K": 0.647, "mean_on_site_force_constant_N_per_m": {"Zn": 177, "Mn": 182, "F": 107}, "rms_displacement_along_one_axis_at_298_K_Å": {"Zn": 0.109, "Mn": 0.111, "F": 0.147}, "rms_displacement_along_one_axis_at_0_K_Å": {"Zn": 0.044, "Mn": 0.047, "F": 0.071}, "rms_displacement_by_axis_at_298_K_Å": {"Zn": {"a": 0.116, "b": 0.104, "c": 0.108}, "Mn": {"a": 0.117, "b": 0.099, "c": 0.119}, "F": {"a": 0.156, "b": 0.152, "c": 0.136}}}, "ground_state": {"method": "r²SCAN+U", "program": "dft", "energy_above_hull_meV_per_atom": 69, "magnetic_order": "antiferromagnetic"}, "notes_on_the_results": {"notes": ["The zone's boundary is listed only where a wave doubles the cell. The softest mode there has 53% of its kinetic energy on Zn, 31% on F and 16% on Mn, and moves the atoms mostly along a.", "The forces are those of its calculated antiferromagnetic order at 0 K."]}, "run_times": {"this_property": ["r²SCAN+U single point, 325 runs (spin-polarised): from 15 s (24 atoms, 48 k-points) to 59 s (48 atoms, 24 k-points) on 16 vCPUs (AMD EPYC), summing to 3.0 h.", "PBEsol+U single point, 2 runs (24 atoms, spin-polarised): 13 s (36 k-points) and 25 s (120 k-points) on 16 vCPUs (AMD EPYC).", "PBEsol+U relaxation (24 atoms, 36 k-points, spin-polarised, 5 steps): 18 s on 16 vCPUs (AMD EPYC).", "PBEsol+U single point with band energies, 2 runs (24 atoms, 120 k-points, spin-polarised): 37 s (bands at 29 k-points) and 69 s (bands at 140 k-points) on 16 vCPUs (AMD EPYC).", "PBEsol+U DFPT permittivity and Born charges with their ground state (24 atoms, 36 k-points, further k-points of its own for the field's response, spin-polarised): 56 s on 16 vCPUs (AMD EPYC).", "phonopy, phonon spectrum and thermal properties from given force constants (12 atoms): 5 s on 4 vCPUs (AMD EPYC).", "phonopy, phonon density of states from given force constants (12 atoms): 3 s on 4 vCPUs (AMD EPYC).", "phonopy, phonon dispersion from given force constants (12 atoms): 2 s on 4 vCPUs (AMD EPYC).", "Together these used 50 vCPU-hours."]}}